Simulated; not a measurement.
{"formula": "Cu8AuAl2", "space_group": "C2/m", "property": "Bader charges", "method": {"name": "r²SCAN, with Bader's analysis of the density", "program": "our DFT code", "known_error": "In our tests on over 100 crystals, our DFT code's and VASP's mean charges of an element differed by 0.01 e in the median, and by about 0.3 e at most, in perchlorates, where our DFT code's match a calculation with all the electrons."}, "notes": ["Sites are numbered by element in the order of the structure's list, and are given only where an element's atoms differ by 0.05 e or more.", "A Bader charge is not an oxidation state: in a salt it's usually smaller, and in an alloy it also counts how the atoms share the space.", "Our own script averages the atoms' charges, and gives any maximum of the density on a bond between two like atoms of a non-metal or metalloid to those atoms.", "Electrons between the atoms, as in an electride, count as an atom's unless the density has a maximum there.", "The values leave out spin–orbit coupling."], "values": {"mean_charges_e": {"Cu": -0.3, "Au": -0.61, "Al": 1.49}, "charges_of_unlike_sites_e": {"Cu1": -0.33, "Cu2": -0.36, "Cu3": -0.42, "Cu4": -0.07}, "mean_basin_volumes_Å3": {"Cu": 13.0, "Au": 18.2, "Al": 7.8}}, "structure": {"cell": {"a": 13.233, "b": 3.684, "c": 5.921, "beta": 106.85}, "sites": [["Cu", "4i", 0.0929, 0, 0.4613], ["Cu", "4i", 0.1824, 0, 0.9098], ["Cu", "4i", 0.3573, 0, 0.8045], ["Cu", "4i", 0.4551, 0, 0.2821], ["Au", "2a", 0, 0, 0], ["Al", "4i", 0.2763, 0, 0.3496]], "relaxed_in": "r²SCAN", "starting_structure": "a calculated one from the Alexandria database"}, "ground_state": {"method": "r²SCAN", "program": "our DFT code", "energy_above_hull_meV_per_atom": 39, "magnetic_order": "none"}, "run_times": {"this_property": ["Our DFT code, r²SCAN single point with Bader charges (11 atoms, 756 k-points): 31 s on 16 vCPUs (AMD EPYC)."]}}